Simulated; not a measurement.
{"formula": "Hf2MoO6", "space_group": "P-1", "property": "lattice thermal conductivity", "of": {"temperature_K": 600}, "method": {"name": "the phonons' Boltzmann equation with three-phonon, four-phonon and isotope scattering but none by spins, and wave-like tunnelling between branches, on forces from r²SCAN+U", "program": "The DFT code, phono3py 4.13 and FourPhonon 1.3, with our own scripts for the force constants", "known_error": "In our test of r²SCAN near 300 K on 44 crystals that are bonded in three dimensions, it lay typically 13% above single crystals' measured values and 50% above polycrystals', and one in ten was off by a factor of 2. None of those was a metal or a magnet, or held hydrogen."}, "notes": ["Those differ slightly, which adds to the error of any difference between the runs, and can by itself fail a check.", "The crystal is taken as perfectly ordered, and any mixing of its elements on one kind of site, as in a solid solution, would usually lower the conductivity, and greatly if their masses differ widely.", "The conductivity is a mean over directions, for the perfect lattice as it is at 0 K, whether or not that survives to this temperature.", "The force constants were fitted to the forces in 158 randomly displaced supercells, with Born charges found by perturbation theory with PBEsol+U, on the crystal as relaxed in that, with a U of 4.38 eV on Mo.", "The forces are those of the ferromagnetic state that was calculated, at 0 K. Heat that the spins carry is left out, and so is their scattering of phonons. That scattering would lower the lattice's part, above all where the spins are disordered. In our test at 300 K, MnF₂, MnO and MnTe, and NiO and Fe₂O₃ with a U, came out at 0.7 to 1.4 times their measured conductivities, but Cr₂O₃ at 3.4 times.", "The strongest bonds set the cubic forces' share, which says little of a loosely held atom.", "The carriers' medians are weighted by the heat that each mode carries, and that of the free path needn't be the product of the other two. These medians follow whichever modes still carry the heat, so more scattering can raise them.", "Branches are counted from the lowest at each wavevector.", "The phonons' mesh has 1,155 wavevectors, and a listed mode's share of the heat is that of all its equivalent wavevectors together. The modes nearest Γ also stand for the longer waves that the mesh misses, so their shares, and those of the lowest frequencies, depend on the mesh.", "Tunnelling between branches is in the conductivity, and is left out of the shares of the heat and of the medians.", "The heat capacity and the diffusivity too are the vibrations' alone.", "Wavevectors q are in the reciprocal axes of the conventional cell.", "The values leave out spin–orbit coupling.", "The remaining notes are on the crystal's structure and ground state.", "The gap in r²SCAN+U may be too narrow, but a U on Mo or W can also open a gap in a crystal that is really a metal.", "r²SCAN+U can choose the wrong magnetic order, or give one to a crystal that really has none."], "caution": "The crystal's structure or ground state is in some doubt; see the notes after the results.", "structure": {"cell": {"a": 3.314, "b": 4.043, "c": 7.915, "alpha": 75.58, "beta": 78.78, "gamma": 89.8}, "sites": [["Hf", "2i", 0.3222, 0.328, 0.3442], ["Mo", "1a", 0, 0, 0], ["O", "2i", 0.1175, 0.7941, 0.7888], ["O", "2i", 0.266, 0.7556, 0.4641], ["O", "2i", 0.4236, 0.7302, 0.1182]], "relaxed_in": "r²SCAN+U (U = 2.7 eV on Mo)", "starting_structure": "a calculated one from the Alexandria database"}, "values": {"conductivity_W_per_m_K": 8.9, "conductivity_by_axis_W_per_m_K": {"a": 12, "b": 7.2, "c": 8.3}, "principal_conductivities_W_per_m_K": [7.0, 8.2, 12], "isotopically_pure_conductivity_W_per_m_K": 9.0, "conductivity_in_100_nm_grains_W_per_m_K": 6.2, "conductivity_by_axis_within_one_100_nm_grain_W_per_m_K": {"a": 8.3, "b": 5.0, "c": 5.6}, "frequency_below_which_heat_is_carried_in_100_nm_grains_cm-1": {"50%": 106, "90%": 311}, "percent_of_heat_by_the_lowest_three_branches_in_100_nm_grains": 57, "lattice_thermal_diffusivity_mm2_per_s": 2.6, "isochoric_heat_capacity_MJ_per_m3_K": 3.42, "heat_carriers": {"median_free_path_nm": 29, "median_speed_km_per_s": 3.5, "median_lifetime_ps": 7.6, "percent_of_heat_capacity_that_carries_half_the_heat": 0.92}, "frequency_below_which_heat_is_carried_cm-1": {"50%": 80, "90%": 244}, "percent_of_heat_by_frequency_cm-1": {"0 to 50": 29, "50 to 100": 32, "100 to 150": 17, "150 to 200": 9, "200 to 250": 4, "250 to 300": 2, "300 to 350": 1, "350 to 400": 1, "over 400": 4}, "percent_of_heat_by_branch": {"1": 23, "2": 24, "3": 22, "4": 6, "5": 6, "6": 4, "7 to 27": 15}, "modes_that_carry_the_most_heat": [{"branch": 3, "at": "q = (1/15, 0, 0)", "equivalent_wavevectors": 2, "frequency_cm-1": 48, "speed_km_per_s": 6.8, "lifetime_ps": 38, "percent_of_heat": 2.7}, {"branch": 3, "at": "q = (0, 0, 1/7)", "equivalent_wavevectors": 2, "frequency_cm-1": 43, "speed_km_per_s": 6.8, "lifetime_ps": 40, "percent_of_heat": 2.5}, {"branch": 2, "at": "q = (0, 1/11, 0)", "equivalent_wavevectors": 2, "frequency_cm-1": 31, "speed_km_per_s": 3.8, "lifetime_ps": 92, "percent_of_heat": 2.4}, {"branch": 2, "at": "q = (1/15, 0, 0)", "equivalent_wavevectors": 2, "frequency_cm-1": 28, "speed_km_per_s": 4.0, "lifetime_ps": 92, "percent_of_heat": 2.3}, {"branch": 2, "at": "q = (0, 1/11, 1/7)", "equivalent_wavevectors": 2, "frequency_cm-1": 32, "speed_km_per_s": 3.7, "lifetime_ps": 83, "percent_of_heat": 1.8}, {"branch": 1, "at": "q = (1/15, 0, 1/7)", "equivalent_wavevectors": 2, "frequency_cm-1": 33, "speed_km_per_s": 3.8, "lifetime_ps": 80, "percent_of_heat": 1.6}, {"branch": 1, "at": "q = (1/15, 0, 0)", "equivalent_wavevectors": 2, "frequency_cm-1": 25, "speed_km_per_s": 3.6, "lifetime_ps": 71, "percent_of_heat": 1.4}, {"branch": 3, "at": "q = (1/15, 0, 1/7)", "equivalent_wavevectors": 2, "frequency_cm-1": 56, "speed_km_per_s": 6.6, "lifetime_ps": 21, "percent_of_heat": 1.3}], "heat_capacity_weighted_anharmonic_linewidth_percent_of_frequency": 2.9, "cubic_forces_at_classical_thermal_displacements_percent_of_harmonic": 18, "four_phonon_percent_of_heat_carrying_phonons_scattering": 5, "tunnelling_percent_of_conductivity": 7}, "ground_state": {"method": "r²SCAN+U", "program": "dft", "energy_above_hull_meV_per_atom": 76, "magnetic_order": "ferromagnetic", "kind_of_order_is_decided_in_this_method": false}, "notes_on_the_results": {"notes": ["The direction of the lowest principal value lies 12° from the normal to a and c.", "The conductivity would be 5% higher without four-phonon scattering, and unchanged in the relaxation-time approximation.", "Our own correction for the longest sound waves, which phono3py's mesh samples poorly, gives 12% of the conductivity.", "The grains' walls are taken to scatter every phonon. The conductivity in grains includes 0.59 W/(m K) of tunnelling, which was calculated again with the walls' scattering added to the modes' widths. The values by axis within one grain include tunnelling.", "Tunnelling isn't calculated again for the mean values without four-phonon scattering and with one isotope of each element, but is held at 0.58 W/(m K).", "By the fitted force constants, the lowest optical mode at Γ is 121 cm⁻¹, moving the atoms mostly along a, with 96% of its kinetic energy on Hf; and the lowest mode of the waves that double the cell, at q = (0, 0, 1/2), is 67 cm⁻¹, moving the atoms mostly along a, with 88% of its kinetic energy on Hf and 12% on O. A mode can be low because its atoms are heavy, so these shares needn't show which atom is held most loosely.", "A separate calculation of its harmonic spectrum, by frozen waves, found no imaginary mode at its own wavevectors.", "The remaining notes are on the crystal's structure and ground state.", "The magnetic order is undecided, since the lowest states are too close to rank with confidence.", "The gap depends on the order: in r²SCAN+U and on the same k-points, another state, with opposed spins and no net moment, has a gap that is 0.16 eV wider.", "A U works against bonds between atoms of Mo or W, and favours moments in their place. In this crystal, atoms of Mo or W have moments, and their polyhedra share edges or faces. Not all such neighbours really bond. But if these do, their moments, their couplings and the gap may be false, and a form with shorter bonds may be more stable. An oxide may also seem much more stable than it is: of 36 with such moments, the U lowered the energy above the hull in 28, and by over 100 meV per atom in 11."]}, "run_times": {"this_property": ["Drawing of randomly displaced supercells: 2 s on 4 vCPUs (Intel Xeon).", "r²SCAN+U single point, 145 runs (spin-polarised): from 16 s (27 atoms, 20 k-points) to 1.7 min (45 atoms, 36 k-points) on 16 vCPUs, summing to 71 min.", "r²SCAN+U single point, 16 runs (27 atoms, 16 k-points, spin-polarised): 41 to 49 s each on 4 vCPUs (AMD EPYC), summing to 12 min.", "r²SCAN+U single point (45 atoms, 10 k-points, spin-polarised): 71 s on 16 vCPUs (AMD EPYC).", "PBEsol+U single point, 4 runs (9 atoms, spin-polarised): from 7 s (48 k-points, light settings) to 14 s (108 k-points) on 4 vCPUs (AMD EPYC), summing to 42 s.", "PBEsol+U search for the lowest filling of the orbitals, 2 runs (9 atoms, 32 k-points, spin-polarised, light settings): 7 to 25 s each on 4 vCPUs (AMD EPYC).", "PBEsol+U relaxation, 2 runs (9 atoms, spin-polarised): 18 s (108 k-points, 9 steps) and 18 s (384 k-points, 2 steps) on 16 vCPUs (AMD EPYC).", "PBEsol+U single point with band energies, 3 runs (9 atoms, 384 k-points, spin-polarised): from 13 s (bands at 15 k-points) to 28 s (bands at 326 k-points) on 16 vCPUs (AMD EPYC), summing to 55 s.", "PBEsol+U DFPT permittivity and Born charges with their ground state (9 atoms, 144 k-points, 192-point k-mesh for the field's response in a reduced basis, 336-point k-mesh for the sum of the electric susceptibility, spin-polarised): 2.8 min on 16 vCPUs (AMD EPYC).", "phono3py and FourPhonon, phonon Boltzmann transport with three-phonon scattering and randomly sampled four-phonon processes, after a fit of force constants to given forces (9 atoms, 1,155 three-phonon q-points): 7.7 min on 16 vCPUs (AMD EPYC).", "Together these used 23 vCPU-hours."]}}